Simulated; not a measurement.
{"formula": "Ti3PdC", "space_group": "I4/mcm", "property": "electric field gradients and quadrupole couplings", "method": {"name": "r²SCAN", "program": "our DFT code", "known_error": "In our tests on 74 crystals, 83 quadrupole couplings of various elements lay typically 10% from the measured ones, and within 25% four times in five, though small ones can be far off."}, "notes": ["The gradients are for atoms at rest. Vzz is the tensor's principal value of largest size. A coupling is the size of eQVzz/h, for the isotope's tabulated quadrupole moment Q (Stone, IAEA, INDC(NDS)-0833, 2021). A site's number counts its element's sites in the structure's order.", "The gradient at Pd is what is left of large parts that cancel. In our repeats of gradients over 0.3 × 10²¹ V/m² that passed our other checks, our DFT code's and VASP's sizes differed by over a quarter at 3 of 36 sites of Pd and 12 of 55 of Pt."], "caution": "Some of these results are doubtful; see the notes after them.", "structure": {"cell": {"a": 5.815, "c": 8.395}, "sites": [["Ti", "4a", 0, 0, 0.25], ["Ti", "8h", 0.1956, 0.6956, 0], ["Pd", "4b", 0, 0.5, 0.25], ["C", "4c", 0, 0, 0]], "relaxed_in": "r²SCAN", "starting_structure": "a calculated one, made by putting other elements into a structure from the Materials Project or the Crystallography Open Database and relaxing it with the learned potential PET-OMat"}, "values": {"sites": {"Ti1": {"Vzz_1e21_V_per_m2": -11.7, "asymmetry": 0.0, "Vzz_axis": "along c (towards a neighbouring C)", "isotope": "49Ti", "quadrupole_coupling_size_MHz": 70.1, "highest_NQR_line_MHz": 15.0}, "Ti2": {"Vzz_1e21_V_per_m2": -9.28, "asymmetry": 0.36, "Vzz_axis": "at right angles to c", "isotope": "49Ti", "quadrupole_coupling_size_MHz": 55.4, "highest_NQR_line_MHz": 11.7}, "Pd": {"Vzz_1e21_V_per_m2": -0.22, "asymmetry": 0.0, "isotope": "105Pd", "quadrupole_coupling_size_MHz": 3.51, "highest_NQR_line_MHz": 1.05}, "C": {"Vzz_1e21_V_per_m2": 0.01}}}, "ground_state": {"method": "r²SCAN", "program": "our DFT code", "energy_above_hull_meV_per_atom": 11, "magnetic_order": "none"}, "notes_on_the_results": {"notes": ["At Pd and C, a coarser mesh of k-points may change the gradient by up to a quarter, or by 0.04 × 10²¹ V/m² where it is small.", "At C the asymmetry comes out as 0.00. Only Vzz is given as a value, and it shows only that the gradient is near zero, since in a metal so small a one may be mostly the k-mesh's noise."]}, "run_times": {"this_property": ["Our DFT code, r²SCAN single point with electric field gradients (10 atoms, 14×14×14 k-mesh): 13 s on 16 vCPUs (AMD EPYC).", "Our DFT code, r²SCAN single point with electric field gradients (10 atoms, 11×11×11 k-mesh): 27 s on 4 vCPUs (AMD EPYC).", "Together these used 5.3 vCPU-minutes."]}}